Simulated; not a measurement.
{"defect": "a vacancy of In", "place": "2.3 Å into the In₀.₅Ga₀.₅As from interface 2, the lower As-terminated (001) face of In₀.₅Ga₀.₅As under Al₂O₃", "stack": "Al₂O₃ on As-terminated In₀.₅Ga₀.₅As(001)", "series": ["the In vacancy in a stack of Al₂O₃ on As-terminated In₀.₅Ga₀.₅As(001), by its depth at interface 2, the lower As-terminated (001) face of In₀.₅Ga₀.₅As under Al₂O₃"], "model": "The clean cell has 247 atoms and is 11.8 × 11.7 Å in the plane. It repeats 20 Å of In₀.₅Ga₀.₅As and 12 Å of amorphous Al₂O₃, with no vacuum. The cell is a periodic stack of 20 Å of In₀.₅Ga₀.₅As(001), at its own r²SCAN lattice in the plane, and 12 Å of amorphous Al₂O₃, of about 3.2 g/cm³. The alloy is ordered, with In and Ga in alternate planes that are normal to the interface. The channel's two faces have 13 As–Al and 4 As–H bonds, and 4 As–As between their own atoms. The film has just enough oxygen to close every shell. The learned potentials NEP89 and PET-MAD melted the film and cooled it over about 110 ps, with restraints that kept the faces' chosen bonds, the layers and a small dipole, and kept it from crystallising. It was chosen from several such quenches for a clean gap and a weak field in the channel, in r²SCAN. r²SCAN made and undid 12 defects in it, to let it settle, and relaxed its atoms and its period. A real interface has many local structures, and this is only one model. Its faces' As was allowed to bond to the film's metal but not to O, which sets a large dipole. Seven As atoms there are threefold. In HSE06 the film's bands, and probably its defects' levels with them, lie 1.7 eV lower against the channel than on a cation-terminated (001) face, and the barrier for electrons is 1.1 eV in place of 2.8. Measured barriers are nearer the latter.", "method": "Plane-wave PAW DFT in our DFT code, with waves that fade out about a cutoff of 510 eV and end at 561, the one k-point (¼, ¼, ¼) and 0.01 eV of Gaussian smearing. The meta-GGA r²SCAN and the screened hybrid HSE06 each relaxed all the atoms, at a fixed lattice. The learned potential PET-MAD, which knows no charge, relaxed 64 starts near this site and proposed 25 forms. Rough neutral single points, and then the relaxed states' orbitals, suggested which charges could be stable with the Fermi level between about -0.2 and 1.1 eV on HSE06's scale below. No charge past ±4 was tried, nor past ±2 in a cell that differs from the clean one only by an O atom or an added H. r²SCAN relaxed the likeliest forms, and some that were built by rule, with the charge +3, +2, +1, 0, −1, −2 or −3. In each charge that it held, it also relaxed any new form among the lowest two that another learned potential found from those forms and 32 or more distortions. That search had two rounds, whose starts and forms are counted together, repeats included. The second had more and other distortions, and handed up to twice as many forms to r²SCAN. HSE06 relaxed the lowest of them and further starts, with the charge +1, 0, −1, −2 or −3. Each charge's lowest state was then solved again, in every functional, with a free spin and a search for lower electronic states. A charge counts only if it stays at the defect. Its periodic images are removed by this study's own solution of Komsa and Pasquarello's model, with a Gaussian charge and a fitted dipole between layers of calculated permittivity, lined up at the far atoms. As a check, HSE06 relaxed each state again in a cell of twice the area, without that search. A layer's band edges are calculated apart, in the same functional on a k-mesh, and lined up by the potential at its inner atoms. They are the bulk material's, and lack a thin layer's confinement, though a monolayer's are those of the lone sheet. A crystal's have r²SCAN's shift from spin–orbit coupling, which nothing else has, and a glass's lie in the tails of its bands. No energy has vibrations or temperature.", "known_errors": "Against 10 measured levels of dangling bonds at Si and SiC under SiO₂, HSE06 was 0.58 eV off on average (28% of the gap). That failed our check, as it did no better between like cases than predicting no change. On Si its +1/0 levels were on average 0.31 eV too low (28%), and its 0/−1 levels 0.13 eV too high (12%). On SiC those of a C adatom over a second-layer C, which may not be the measured centre, were 2.01 eV too high (62%). Against 46 measured levels of main-group defects in bulk crystals, placed in the middle of such stacks' channels, HSE06 gave a value for 43, and was 0.13 eV off on average (7% of the gap). That missed our marks, but beat predicting no change between like cases. Against 24 measured levels of transition metals placed likewise, HSE06 was 0.18 eV off on average (13% of the gap). That passed our check. Against 9 measured levels in insulators, which are less surely assigned, HSE06 gave a value for 7, and was 0.54 eV off on average (8% of the insulator's calculated gap), mostly too low. That missed our marks, but beat predicting no change between like cases. Against 36 measured valence offsets at insulators, HSE06 was 0.73 eV off on average (36% of their size), mostly too low. That missed our marks, but beat predicting no change between like cases. HSE06's isotropic hyperfine couplings were a median of 22% from 9 measured ones. That missed our marks, but beat predicting no change between like cases. This stack's HSE06 barrier for holes from In₀.₅Ga₀.₅As into amorphous Al₂O₃, as a mean over its interfaces, is 1.17 eV (44%) over one laboratory's measurement. This stack's HSE06 barrier for electrons from the valence edge of In₀.₅Ga₀.₅As into amorphous Al₂O₃, as a mean over its interfaces, is 1.76 eV (52%) under the median of 2 laboratories' measurements. A 4×4 k-mesh moved r²SCAN's formation energies of seven defects by up to 0.03 eV (about 1%) in a stack on Si that is 12 Å wide, and a Si vacancy's by 0.18 eV (about 5%) in one of 11 Å. The search for forms had one round unless the method says two, and it can miss a lower one, above all in a glass. After one round, a harder search put some charge over 0.1 eV lower in r²SCAN in 18 of 70 random defects, by 0.55 eV on average (19% of those formation energies) and up to 1.3. After two, a third round did so in 8 of 50 others, by 0.47 eV on average (23% of those formation energies) and up to 1.0. A state with fewer than two unpaired electrons had our DFT code's light search for lower electronic states, and its standard one lowered none of 180 such states. In 139 defects, VASP's r²SCAN levels on the same structures differed by 0.02 eV on average (0.8% of the first layer's HSE06 gap).", "notes": ["In HSE06's charge +1, 0 and −1 a neighbouring As has moved into the vacant site and left its own, which makes another defect. So a level between such a charge and another joins two different defects.", "In HSE06 these atoms have left their sites in the clean stack, by up to 1.6 Å: in charge −2 and −3, Al118. The energies and levels of such a charge include that rearrangement.", "In charge −1 the atoms ended in different forms in HSE06 and r²SCAN, so part of their difference is one of structure.", "At a level outside the gap of In₀.₅Ga₀.₅As, one of the two charges would in time give its carrier to those bands. It stays at the defect here, since this thin cell's gap is wider or its own atoms hold it."], "conventions": "Edges, levels and orbitals count from each functional's own valence edge of In₀.₅Ga₀.₅As, where that layer comes nearest to the defect. A formation energy has the Fermi level there, and exchanges atoms with tetragonal In. A solid element has its r²SCAN structure, a dense k-mesh, and no spin unless it's Cr, Mn, Fe, Co or Ni. A hybrid's energy for a metal is a doubtful zero, as the program often warned there of an unstable state, and its search lowered Co and Ni by 0.1 to 0.3 eV an atom. Atoms keep their numbers in the clean stack. The near atoms' places count from the defect's centre, with z across the layers. Each is at its periodic image nearest that, so a bond may cross the cell's edge. An IAO charge is an atom's charge in our DFT code's intrinsic atomic orbitals. A distortion includes any shift of whole layers against each other, which so small a cell can exaggerate.", "the_site_in_the_clean_stack_in_HSE06": {"atoms": [{"atom": "In9", "bonds_angstrom": ["As 2.611", "As 2.641", "As 2.645", "As 2.685"], "bond_angles_degrees": [97.2, 98.0, 103.8, 112.0, 122.1, 122.8], "iao_charge": 0.23}], "distances_between_its_neighbours_angstrom": [3.96, 4.0, 4.19, 4.42, 4.59, 4.61]}, "band_edges_eV": {"HSE06": {"In₀.₅Ga₀.₅As": {"valence": 0.0, "conduction": 0.52}, "amorphous Al₂O₃": {"valence": -3.58, "conduction": 1.86}}, "HISS": {"In₀.₅Ga₀.₅As": {"valence": 0.0, "conduction": 0.84}, "amorphous Al₂O₃": {"valence": -4.18, "conduction": 2.32}}, "TASK": {"In₀.₅Ga₀.₅As": {"valence": 0.0, "conduction": 0.83}, "amorphous Al₂O₃": {"valence": -3.32, "conduction": 2.8}}, "r²SCAN": {"In₀.₅Ga₀.₅As": {"valence": 0.0, "conduction": 0.19}, "amorphous Al₂O₃": {"valence": -2.95, "conduction": 1.42}}, "G₀W₀ from HSE06, in the bulk crystal, on HSE06's scale, with no like correction to the defect's levels": {"known_error": "G₀W₀'s edges aren't shown to be better than the hybrids'. It has no vertex terms or vibrations, its gap of Si is 1.41 eV, or 26% over the 1.12 measured at room temperature, and a start from r²SCAN made seven crystals' gaps 6 to 15% narrower.", "In₀.₅Ga₀.₅As": {"valence": -0.53, "conduction": 0.14}}}, "lowest held charges as the Fermi level rises through the gap of In₀.₅Ga₀.₅As": {"HSE06": ["+1"], "HISS": ["+1"], "TASK": ["+1", "−2"], "r²SCAN": ["+1"]}, "charge_transition_levels": [{"charges": "+1/0", "eV": {"HSE06": 0.86, "HISS": 1.06, "TASK": 0.7, "r²SCAN": 0.6}, "against In₀.₅Ga₀.₅As": {"over the conduction edge": ["HSE06", "HISS", "r²SCAN"], "in the gap": ["TASK"]}, "in_HSE06": {"both_charges_can_be_the_lowest": false, "mass_weighted_distortion_angstrom_root_u": 6.9, "from the edges of In₀.₅Ga₀.₅As, eV": {"over_valence": 0.86, "under_conduction": -0.34}, "from the edges of amorphous Al₂O₃, eV": {"over_valence": 4.44, "under_conduction": 0.99}, "at the fixed atoms of charge 0": {"vertical_level_eV": 0.37, "relaxation_energy_eV": 0.49}, "eV in a cell of twice the area": 0.84}}, {"charges": "+1/−2", "eV": {"HSE06": 0.72, "HISS": 0.85, "TASK": 0.59, "r²SCAN": 0.58}, "against In₀.₅Ga₀.₅As": {"over the conduction edge": ["HSE06", "HISS", "r²SCAN"], "in the gap": ["TASK"]}, "in_HSE06": {"both_charges_can_be_the_lowest": true, "mass_weighted_distortion_angstrom_root_u": 26.9, "note": "The two charges differ in their bonds, so the distortion and any relaxation energy include that rebonding, which may have a barrier.", "from the edges of In₀.₅Ga₀.₅As, eV": {"over_valence": 0.72, "under_conduction": -0.2}, "from the edges of amorphous Al₂O₃, eV": {"over_valence": 4.3, "under_conduction": 1.14}, "eV in a cell of twice the area": 0.71}}, {"charges": "0/−1", "eV": {"HSE06": 0.86, "HISS": 1.08, "TASK": 0.86, "r²SCAN": 0.67}, "against In₀.₅Ga₀.₅As": {"over the conduction edge": ["HSE06", "HISS", "TASK", "r²SCAN"]}, "in_HSE06": {"both_charges_can_be_the_lowest": false, "mass_weighted_distortion_angstrom_root_u": 7.2, "note": "The two charges differ in their bonds, so the distortion and any relaxation energy include that rebonding, which may have a barrier.", "from the edges of In₀.₅Ga₀.₅As, eV": {"over_valence": 0.86, "under_conduction": -0.34}, "from the edges of amorphous Al₂O₃, eV": {"over_valence": 4.44, "under_conduction": 0.99}, "at the fixed atoms of charge −1": {"vertical_level_eV": 0.38, "relaxation_energy_eV": 0.48}, "eV in a cell of twice the area": 0.85}}, {"charges": "−1/−2", "eV": {"HSE06": 0.43, "HISS": 0.42, "TASK": 0.21, "r²SCAN": 0.47}, "against In₀.₅Ga₀.₅As": {"in the gap": ["HSE06", "HISS", "TASK"], "over the conduction edge": ["r²SCAN"]}, "in_HSE06": {"both_charges_can_be_the_lowest": false, "mass_weighted_distortion_angstrom_root_u": 29.4, "note": "The two charges differ in their bonds, so the distortion and any relaxation energy include that rebonding, which may have a barrier.", "from the edges of In₀.₅Ga₀.₅As, eV": {"over_valence": 0.43, "under_conduction": 0.08}, "from the edges of amorphous Al₂O₃, eV": {"over_valence": 4.02, "under_conduction": 1.42}, "at the fixed atoms of charge −2": {"vertical_level_eV": 0.14, "relaxation_energy_eV": 0.3}, "eV in a cell of twice the area": 0.42}}, {"charges": "−2/−3", "eV": {"HSE06": 1.26, "HISS": 1.56, "TASK": 1.23, "r²SCAN": 0.96}, "against In₀.₅Ga₀.₅As": {"over the conduction edge": ["HSE06", "HISS", "TASK", "r²SCAN"]}, "in_HSE06": {"both_charges_can_be_the_lowest": true, "mass_weighted_distortion_angstrom_root_u": 3.4, "from the edges of In₀.₅Ga₀.₅As, eV": {"over_valence": 1.26, "under_conduction": -0.74}, "from the edges of amorphous Al₂O₃, eV": {"over_valence": 4.84, "under_conduction": 0.6}, "at the fixed atoms of charge −3": {"vertical_level_eV": 0.97, "relaxation_energy_eV": 0.29}, "eV in a cell of twice the area": 1.31}}], "U = E(q+1) + E(q−1) − 2E(q), in eV, by q": {"0": {"HSE06": 0.0, "HISS": 0.02, "TASK": 0.16, "r²SCAN": 0.07}, "−1": {"HSE06": -0.43, "HISS": -0.66, "TASK": -0.65, "r²SCAN": -0.2}, "−2": {"HSE06": 0.82, "HISS": 1.15, "TASK": 1.02, "r²SCAN": 0.48}}, "charge_states": [{"charge": "+1", "formation_energy_eV": {"HSE06": 1.56, "HISS": 1.8, "r²SCAN": 1.88}, "in_HSE06": {"net_spin_moment_mu_B": 0, "atoms": [{"atom": "As1", "bonds_angstrom": {"Ga10": 2.449, "As6": 2.48, "Al130": 2.521}, "bond_angles_degrees": [100.2, 114.4, 122.7], "iao_charge": -0.31, "iao_charge_in_the_clean_stack": -0.43}, {"atom": "As17", "bonds_angstrom": {"Ga26": 2.469, "Ga12": 2.524, "As6": 2.526, "In27": 2.671}, "bond_angles_degrees": [99.3, 103.6, 107.4, 111.0, 115.4, 118.6], "iao_charge": -0.06, "iao_charge_in_the_clean_stack": -0.17}, {"atom": "As6", "bonds_angstrom": {"As1": 2.48, "As17": 2.526, "As22": 2.526}, "bond_angles_degrees": [96.0, 101.2, 115.3], "iao_charge": 0.13, "iao_charge_in_the_clean_stack": -0.18}, {"atom": "As22", "bonds_angstrom": {"As6": 2.526, "Ga30": 2.552, "Ga14": 2.556, "In25": 2.663}, "bond_angles_degrees": [104.4, 106.2, 109.5, 111.1, 112.6, 112.7], "iao_charge": -0.05, "iao_charge_in_the_clean_stack": -0.16}, {"atom": "As3", "bonds_angstrom": {"Al118": 2.415, "Ga12": 2.457, "In11": 2.581}, "bond_angles_degrees": [97.2, 116.8, 117.9], "iao_charge": -0.36, "iao_charge_in_the_clean_stack": -0.12}, {"atom": "Ga16", "bonds_angstrom": {"As24": 2.379, "As7": 2.472, "As21": 2.491}, "bond_angles_degrees": [107.9, 117.4, 128.5], "iao_charge": 0.24, "iao_charge_in_the_clean_stack": 0.07}], "distances_across_the_defect_angstrom": {"As1–As6": 2.48, "As17–As6": 2.53, "As6–As22": 2.53, "As1–As22": 3.72, "As17–As22": 3.9, "As1–As17": 4.23}, "new_bonds_angstrom": {"As1–As6": 2.48, "As6–As17": 2.53, "As6–As22": 2.53}, "broken_bonds_angstrom": {"As3–As6": 3.71, "As6–Ga16": 4.63}, "largest_move_of_a_host_atom_angstrom": {"within 5 Å": 2.59, "beyond": 0.25}, "included_correction_for_periodic_images_eV": 0.05, "near_atoms_angstrom": {"As6": [-0.09, -0.02, -0.08], "As17": [1.37, 1.22, 1.58], "As1": [0.98, -1.96, -1.18], "As22": [-1.56, -1.37, 1.48], "As3": [0.44, 3.54, -1.0], "Ga12": [2.52, 2.96, 0.17], "Ga10": [2.76, -3.01, 0.12], "As5": [-3.82, -0.65, -1.33], "Ga26": [2.85, -0.1, 3.06], "In27": [-0.09, 2.82, 3.13], "Ga14": [-3.22, -2.74, 0.1], "Ga30": [-3.02, 0.1, 2.97], "In25": [-0.15, -2.93, 3.11], "Al130": [2.1, -1.8, -3.43], "O121": [0.03, 1.82, -4.05], "Ga16": [-3.07, 3.49, 0.5], "As18": [4.22, -1.44, 1.44], "Al118": [0.48, 3.46, -3.41], "As21": [-4.41, 1.65, 1.5], "As24": [-1.54, 4.63, 1.93], "In11": [0.05, 5.82, 0.14], "As7": [-3.69, 5.03, -1.33]}}, "change of HSE06's formation energy in a cell of twice the area, eV": 0.08, "higher_forms_without_the_electronic_search": {"r²SCAN": [{"eV_higher": 0.16, "net_spin_moment_mu_B": 0, "new_bonds_angstrom": {"As1–As6": 2.45, "As6–As17": 2.53, "As6–As22": 2.54, "Al124–O183": 2.02, "O167–Al173": 2.12}, "broken_bonds_angstrom": {"As3–As6": 3.7, "As6–Ga16": 4.63, "Al124–O159": 3.19, "Al188–O231": 2.37}}, {"eV_higher": 0.22, "net_spin_moment_mu_B": 0, "new_bonds_angstrom": {"As1–As6": 2.44, "As6–As17": 2.52, "As6–As22": 2.59}, "broken_bonds_angstrom": {"As3–As6": 3.66, "As6–Ga16": 4.64}}, {"eV_higher": 0.65, "net_spin_moment_mu_B": 0, "new_bonds_angstrom": {"As1–As18": 2.57, "As6–As17": 2.54, "Al124–O183": 1.96, "O167–Al173": 2.05}, "broken_bonds_angstrom": {"Ga10–As18": 3.08, "Al124–O159": 3.47, "Al188–O231": 2.39}}, {"eV_higher": 1.01, "net_spin_moment_mu_B": 0, "new_bonds_angstrom": {"As1–As22": 2.52, "As6–As22": 2.52, "Ga14–In25": 2.89, "As17–As22": 2.45}, "broken_bonds_angstrom": {"As5–Ga14": 4.07, "Ga14–As22": 4.11, "As22–In25": 3.98, "As22–Ga30": 4.62}}, {"eV_higher": 1.13, "net_spin_moment_mu_B": 0, "new_bonds_angstrom": {"As6–As17": 2.55}}, {"eV_higher": 1.16, "net_spin_moment_mu_B": 0, "new_bonds_angstrom": {"As1–As17": 2.53, "As6–As17": 2.56, "Ga12–In27": 2.93, "As17–As22": 2.49}, "broken_bonds_angstrom": {"Ga12–As17": 3.71, "As17–Ga26": 4.2, "As17–In27": 3.77}}]}}, {"charge": "0", "formation_energy_eV": {"HSE06": 2.42, "HISS": 2.85, "r²SCAN": 2.48}, "in_HSE06": {"net_spin_moment_mu_B": 1, "atoms": [{"atom": "As1", "bonds_angstrom": {"Ga10": 2.454, "As6": 2.484, "Al130": 2.511}, "bond_angles_degrees": [100.1, 114.9, 122.4], "iao_charge": -0.32, "iao_charge_in_the_clean_stack": -0.43}, {"atom": "As17", "bonds_angstrom": {"Ga26": 2.468, "As6": 2.522, "Ga12": 2.526, "In27": 2.68}, "bond_angles_degrees": [98.9, 103.7, 108.9, 110.4, 115.2, 118.0], "iao_charge": -0.07, "iao_charge_in_the_clean_stack": -0.17}, {"atom": "As6", "bonds_angstrom": {"As1": 2.484, "As17": 2.522, "As22": 2.526}, "bond_angles_degrees": [96.2, 101.1, 115.5], "iao_charge": 0.14, "iao_charge_in_the_clean_stack": -0.18}, {"atom": "As22", "bonds_angstrom": {"As6": 2.526, "Ga14": 2.547, "Ga30": 2.564, "In25": 2.659}, "bond_angles_degrees": [103.6, 108.0, 108.7, 110.5, 112.6, 113.1], "iao_charge": -0.05, "iao_charge_in_the_clean_stack": -0.16}, {"atom": "Ga16", "bonds_angstrom": {"As24": 2.461, "As7": 2.576, "As21": 2.698}, "bond_angles_degrees": [97.8, 101.1, 117.4], "iao_charge": 0.01, "iao_charge_in_the_clean_stack": 0.07}, {"atom": "As3", "bonds_angstrom": {"Al118": 2.411, "Ga12": 2.469, "In11": 2.596}, "bond_angles_degrees": [97.9, 117.1, 118.8], "iao_charge": -0.32, "iao_charge_in_the_clean_stack": -0.12}], "distances_across_the_defect_angstrom": {"As1–As6": 2.48, "As17–As6": 2.52, "As6–As22": 2.53, "As1–As22": 3.73, "As17–As22": 3.9, "As1–As17": 4.23}, "new_bonds_angstrom": {"As1–As6": 2.48, "As6–As17": 2.52, "As6–As22": 2.53}, "broken_bonds_angstrom": {"As3–As6": 3.71, "As6–Ga16": 4.07}, "largest_move_of_a_host_atom_angstrom": {"within 5 Å": 2.62, "beyond": 0.18}, "hirshfeld_spins": {"Ga16": 0.36, "As7": 0.09, "As21": 0.09, "As24": 0.05}, "hyperfine_couplings_MHz": [{"atom": "Ga16", "isotope": "Ga-69", "isotropic": 2958.7, "principal_values": [2903.2, 2909.5, 3063.5]}, {"atom": "As21", "isotope": "As-75", "isotropic": 360.6, "principal_values": [337.1, 341.2, 403.6]}, {"atom": "As7", "isotope": "As-75", "isotropic": 254.5, "principal_values": [225.1, 229.1, 309.3]}, {"atom": "As3", "isotope": "As-75", "isotropic": 222.5, "principal_values": [207.7, 212.7, 247.0]}], "localised_orbitals": [{"eV": 0.45, "spin": "up", "filling": 1.0, "share_on_the_near_atoms": 0.47, "largest_shares": {"Ga16": 0.29, "As21": 0.1, "As7": 0.09, "As3": 0.08}}], "included_correction_for_periodic_images_eV": 0.0, "near_atoms_angstrom": {"As6": [-0.09, -0.02, -0.06], "As17": [1.37, 1.21, 1.6], "As1": [0.98, -1.97, -1.17], "As22": [-1.55, -1.37, 1.5], "As3": [0.44, 3.54, -0.98], "Ga12": [2.54, 2.95, 0.18], "As5": [-3.81, -0.64, -1.33], "Ga16": [-2.62, 3.15, 0.08], "Ga10": [2.76, -3.05, 0.12], "Ga26": [2.84, -0.12, 3.06], "Ga14": [-3.19, -2.73, 0.1], "In27": [-0.12, 2.85, 3.11], "Ga30": [-3.07, 0.09, 2.96], "In25": [-0.15, -2.96, 3.1], "Al130": [2.1, -1.79, -3.41], "O121": [0.02, 1.83, -4.04], "As18": [4.21, -1.48, 1.45], "Al118": [0.46, 3.47, -3.39], "As21": [-4.36, 1.66, 1.5], "As24": [-1.63, 4.54, 1.85], "In11": [0.01, 5.81, 0.21], "As7": [-3.6, 5.07, -1.35]}}, "change of HSE06's formation energy in a cell of twice the area, eV": 0.05, "higher_forms_without_the_electronic_search": {"HSE06": [{"eV_higher": 0.03, "net_spin_moment_mu_B": 1, "new_bonds_angstrom": {"As6–As17": 2.54}}, {"eV_higher": 0.14, "net_spin_moment_mu_B": 1, "new_bonds_angstrom": {"As1–As6": 2.48, "As6–As17": 2.51, "As6–As22": 2.52}, "broken_bonds_angstrom": {"As3–As6": 3.66, "As6–Ga16": 4.57}}], "r²SCAN": [{"eV_higher": 0.08, "net_spin_moment_mu_B": 1, "new_bonds_angstrom": {"As6–As17": 2.55}}, {"eV_higher": 0.73, "net_spin_moment_mu_B": 1, "new_bonds_angstrom": {"As1–As22": 2.53, "As6–As22": 2.53, "As17–As22": 2.45}, "broken_bonds_angstrom": {"As5–Ga14": 3.24, "Ga14–As22": 3.78, "As22–In25": 3.68, "As22–Ga30": 4.57}}]}}, {"charge": "−1", "formation_energy_eV": {"HSE06": 3.29, "HISS": 3.93, "r²SCAN": 3.15}, "in_HSE06": {"net_spin_moment_mu_B": 0, "atoms": [{"atom": "As1", "bonds_angstrom": {"Ga10": 2.457, "As6": 2.489, "Al130": 2.505}, "bond_angles_degrees": [100.0, 115.1, 122.5], "iao_charge": -0.33, "iao_charge_in_the_clean_stack": -0.43}, {"atom": "As17", "bonds_angstrom": {"Ga26": 2.465, "As6": 2.516, "Ga12": 2.547, "In27": 2.693}, "bond_angles_degrees": [99.3, 104.7, 108.2, 111.2, 115.1, 116.6], "iao_charge": -0.07, "iao_charge_in_the_clean_stack": -0.17}, {"atom": "As6", "bonds_angstrom": {"As1": 2.489, "As17": 2.516, "As22": 2.532}, "bond_angles_degrees": [96.1, 101.5, 116.0], "iao_charge": 0.15, "iao_charge_in_the_clean_stack": -0.18}, {"atom": "As22", "bonds_angstrom": {"As6": 2.532, "Ga14": 2.539, "Ga30": 2.575, "In25": 2.656}, "bond_angles_degrees": [102.9, 108.3, 108.9, 109.5, 112.8, 114.0], "iao_charge": -0.06, "iao_charge_in_the_clean_stack": -0.16}, {"atom": "As3", "bonds_angstrom": {"Al118": 2.391, "Ga12": 2.447, "In11": 2.598}, "bond_angles_degrees": [100.4, 119.8, 120.0], "iao_charge": -0.34, "iao_charge_in_the_clean_stack": -0.12}, {"atom": "Ga16", "bonds_angstrom": {"As24": 2.663, "As7": 2.804}, "bond_angles_degrees": [83.0], "iao_charge": -0.1, "iao_charge_in_the_clean_stack": 0.07}, {"atom": "As21", "bonds_angstrom": {"Ga30": 2.468, "In13": 2.605, "In31": 2.614}, "bond_angles_degrees": [97.4, 104.6, 106.5], "iao_charge": -0.18, "iao_charge_in_the_clean_stack": -0.16}], "distances_across_the_defect_angstrom": {"As1–As6": 2.49, "As17–As6": 2.52, "As6–As22": 2.53, "As1–As22": 3.74, "As17–As22": 3.91, "As1–As17": 4.24}, "new_bonds_angstrom": {"As1–As6": 2.49, "As6–As17": 2.52, "As6–As22": 2.53}, "broken_bonds_angstrom": {"As3–As6": 3.75, "As6–Ga16": 3.7, "Ga16–As21": 2.91}, "largest_move_of_a_host_atom_angstrom": {"within 5 Å": 2.63, "beyond": 0.37}, "localised_orbitals": [{"eV": 0.46, "spin": "both", "filling": 1.0, "share_on_the_near_atoms": 0.46, "largest_shares": {"Ga16": 0.23, "As3": 0.11, "As7": 0.11, "As21": 0.09}}], "included_correction_for_periodic_images_eV": 0.03, "near_atoms_angstrom": {"As6": [-0.08, -0.01, -0.03], "As17": [1.38, 1.23, 1.6], "As1": [0.97, -1.96, -1.17], "As22": [-1.55, -1.36, 1.52], "As3": [0.55, 3.56, -0.98], "Ga16": [-2.49, 2.78, -0.37], "Ga12": [2.61, 2.96, 0.19], "As5": [-3.81, -0.64, -1.32], "Ga10": [2.72, -3.1, 0.13], "Ga26": [2.81, -0.14, 3.06], "Ga14": [-3.17, -2.72, 0.11], "In27": [-0.19, 2.88, 3.05], "In25": [-0.17, -2.99, 3.1], "Ga30": [-3.12, 0.07, 2.98], "Al130": [2.11, -1.78, -3.38], "O121": [0.03, 1.85, -4.01], "As18": [4.16, -1.53, 1.46], "Al118": [0.48, 3.5, -3.37], "As21": [-4.37, 1.64, 1.53], "As24": [-1.82, 4.34, 1.68], "In11": [-0.09, 5.74, 0.29], "In13": [5.8, 0.13, 0.23], "As7": [-3.57, 5.16, -1.39], "In31": [5.74, 2.84, 3.06]}}, "change of HSE06's formation energy in a cell of twice the area, eV": 0.05, "higher_forms_without_the_electronic_search": {"HSE06": [{"eV_higher": 0.1, "net_spin_moment_mu_B": 2, "new_bonds_angstrom": {"As6–Al118": 2.45, "Al118–O227": 1.98, "Al152–O167": 1.98}, "broken_bonds_angstrom": {"Al111–O227": 2.89, "Al118–O231": 3.76, "Al184–O214": 2.56}}], "r²SCAN": [{"eV_higher": 0.27, "net_spin_moment_mu_B": 2, "new_bonds_angstrom": {"As6–Al118": 2.5}, "broken_bonds_angstrom": {"Al118–O231": 2.86}}]}}, {"charge": "−2", "formation_energy_eV": {"HSE06": 3.72, "HISS": 4.35, "r²SCAN": 3.62}, "in_HSE06": {"net_spin_moment_mu_B": 1, "atoms": [{"atom": "As1", "bonds_angstrom": {"Al130": 2.44, "Ga10": 2.448}, "bond_angles_degrees": [99.9], "iao_charge": -0.27, "iao_charge_in_the_clean_stack": -0.43}, {"atom": "As17", "bonds_angstrom": {"Ga26": 2.423, "Ga12": 2.465, "In27": 2.615}, "bond_angles_degrees": [95.6, 101.0, 104.9], "iao_charge": -0.2, "iao_charge_in_the_clean_stack": -0.17}, {"atom": "As6", "bonds_angstrom": {"Al118": 2.374, "Ga16": 2.447, "As3": 2.521}, "bond_angles_degrees": [68.2, 105.1, 105.1], "iao_charge": -0.18, "iao_charge_in_the_clean_stack": -0.18}, {"atom": "As22", "bonds_angstrom": {"Ga30": 2.469, "Ga14": 2.479, "In25": 2.619}, "bond_angles_degrees": [98.8, 100.5, 102.1], "iao_charge": -0.18, "iao_charge_in_the_clean_stack": -0.16}, {"atom": "Al111", "bonds_angstrom": {"O167": 1.735, "O176": 1.786, "O156": 1.822, "As7": 2.472}, "bond_angles_degrees": [82.8, 105.8, 108.7, 117.6, 117.8, 118.6], "iao_charge": 1.12, "iao_charge_in_the_clean_stack": 1.15}, {"atom": "O227", "bonds_angstrom": {"Al169": 1.736, "Al142": 1.778, "Al118": 1.988}, "bond_angles_degrees": [88.3, 123.7, 145.8], "iao_charge": -0.91, "iao_charge_in_the_clean_stack": -0.9}, {"atom": "Al118", "bonds_angstrom": {"O156": 1.859, "O121": 1.868, "O227": 1.988, "As6": 2.374, "As3": 2.748}, "iao_charge": 0.93, "iao_charge_in_the_clean_stack": 1.11}, {"atom": "O231", "bonds_angstrom": {"Al245": 1.767, "Al188": 1.849, "Al240": 1.916}, "bond_angles_degrees": [98.0, 114.5, 125.9], "iao_charge": -0.91, "iao_charge_in_the_clean_stack": -0.87}], "distances_across_the_defect_angstrom": {"As17–As6": 3.33, "As17–As22": 3.62, "As1–As22": 3.78, "As1–As17": 3.93, "As6–As22": 4.0, "As1–As6": 4.3}, "new_bonds_angstrom": {"As6–Al118": 2.37, "Al118–O227": 1.99, "Al152–O167": 1.98}, "broken_bonds_angstrom": {"Al111–O227": 2.89, "Al118–O231": 3.79, "Al184–O214": 2.51}, "largest_move_of_a_host_atom_angstrom": {"within 5 Å": 1.6, "beyond": 1.15}, "hirshfeld_spins": {"As1": 0.75}, "hyperfine_couplings_MHz": [{"atom": "As1", "isotope": "As-75", "isotropic": -26.1, "principal_values": [-263.3, -255.1, 440.1]}, {"atom": "Ga10", "isotope": "Ga-69", "isotropic": -113.9, "principal_values": [-118.1, -114.1, -109.6]}, {"atom": "As17", "isotope": "As-75", "isotropic": 82.4, "principal_values": [79.2, 80.7, 87.3]}, {"atom": "As18", "isotope": "As-75", "isotropic": 37.7, "principal_values": [33.3, 33.9, 45.8]}], "localised_orbitals": [{"eV": -0.17, "spin": "up", "filling": 1.0, "share_on_the_near_atoms": 0.42, "largest_shares": {"As22": 0.15, "As4": 0.08, "As1": 0.05, "In25": 0.04}}, {"eV": 0.04, "spin": "down", "filling": 1.0, "share_on_the_near_atoms": 0.38, "largest_shares": {"As4": 0.21, "As1": 0.08, "As20": 0.06, "As17": 0.06}}, {"eV": 0.21, "spin": "up", "filling": 1.0, "share_on_the_near_atoms": 0.58, "largest_shares": {"As6": 0.15, "As17": 0.12, "As3": 0.06, "As7": 0.05}}, {"eV": 0.24, "spin": "down", "filling": 1.0, "share_on_the_near_atoms": 0.57, "largest_shares": {"As6": 0.14, "As17": 0.11, "As4": 0.05, "As1": 0.05}}, {"eV": 1.5, "spin": "down", "filling": 0.0, "share_on_the_near_atoms": 0.5, "largest_shares": {"As1": 0.38}}], "included_correction_for_periodic_images_eV": 0.13, "near_atoms_angstrom": {"As17": [1.23, 1.22, 1.48], "As1": [1.11, -1.58, -1.28], "As22": [-1.55, -1.1, 1.37], "As6": [-0.94, 2.17, -0.86], "Ga12": [2.55, 2.96, 0.34], "Ga10": [2.73, -2.88, 0.02], "In25": [-0.28, -2.7, 3.01], "Ga26": [2.78, 0.16, 3.0], "As5": [-3.82, -0.66, -1.32], "Ga14": [-3.21, -2.62, 0.34], "In27": [-0.02, 2.86, 3.09], "As3": [0.81, 3.95, -1.21], "Ga30": [-3.04, 0.08, 2.95], "Ga16": [-2.77, 3.28, 0.32], "Al118": [-1.01, 3.04, -3.07], "Al130": [2.09, -1.79, -3.5], "O121": [-0.01, 1.86, -4.11], "As18": [4.17, -1.33, 1.47], "Al169": [-1.45, 1.06, -4.69], "O227": [-2.56, 2.14, -3.92], "Al245": [1.67, 1.56, -4.71], "O231": [2.61, 2.97, -4.2], "O156": [-1.51, 4.58, -3.98], "Al188": [4.4, 2.63, -3.89], "As7": [-3.78, 5.12, -1.13], "Al142": [-4.27, 2.28, -4.37], "Al111": [-3.24, 4.93, -3.53], "O176": [-4.53, 4.0, -4.34], "Al240": [2.81, 4.6, -5.2], "O167": [-4.02, -5.47, -4.3]}}, "change of HSE06's formation energy in a cell of twice the area, eV": 0.04, "higher_forms_without_the_electronic_search": {"r²SCAN": [{"eV_higher": 0.38, "net_spin_moment_mu_B": 1}]}}, {"charge": "−3", "formation_energy_eV": {"HSE06": 4.98, "HISS": 5.91, "r²SCAN": 4.58}, "in_HSE06": {"net_spin_moment_mu_B": 0, "atoms": [{"atom": "As1", "bonds_angstrom": {"Ga10": 2.358, "Al130": 2.372}, "bond_angles_degrees": [94.4], "iao_charge": -0.55, "iao_charge_in_the_clean_stack": -0.43}, {"atom": "As17", "bonds_angstrom": {"Ga26": 2.43, "Ga12": 2.467, "In27": 2.61}, "bond_angles_degrees": [95.5, 101.9, 103.8], "iao_charge": -0.17, "iao_charge_in_the_clean_stack": -0.17}, {"atom": "As6", "bonds_angstrom": {"Al118": 2.378, "Ga16": 2.444, "As3": 2.524}, "bond_angles_degrees": [67.2, 104.7, 105.1], "iao_charge": -0.17, "iao_charge_in_the_clean_stack": -0.18}, {"atom": "As22", "bonds_angstrom": {"Ga30": 2.472, "Ga14": 2.48, "In25": 2.619}, "bond_angles_degrees": [98.5, 101.3, 101.6], "iao_charge": -0.16, "iao_charge_in_the_clean_stack": -0.16}, {"atom": "Al111", "bonds_angstrom": {"O167": 1.737, "O176": 1.789, "O156": 1.823, "As7": 2.47}, "bond_angles_degrees": [82.6, 105.6, 108.8, 117.4, 118.2, 118.4], "iao_charge": 1.11, "iao_charge_in_the_clean_stack": 1.15}, {"atom": "O227", "bonds_angstrom": {"Al169": 1.733, "Al142": 1.774, "Al118": 2.007}, "bond_angles_degrees": [88.1, 123.9, 145.9], "iao_charge": -0.91, "iao_charge_in_the_clean_stack": -0.9}, {"atom": "Al118", "bonds_angstrom": {"O156": 1.862, "O121": 1.87, "O227": 2.007, "As6": 2.378, "As3": 2.714}, "iao_charge": 0.92, "iao_charge_in_the_clean_stack": 1.11}, {"atom": "O231", "bonds_angstrom": {"Al245": 1.766, "Al188": 1.85, "Al240": 1.913}, "bond_angles_degrees": [98.4, 114.4, 126.3], "iao_charge": -0.91, "iao_charge_in_the_clean_stack": -0.87}], "distances_across_the_defect_angstrom": {"As17–As6": 3.31, "As17–As22": 3.58, "As1–As17": 3.79, "As1–As22": 3.79, "As6–As22": 3.97, "As1–As6": 4.13}, "new_bonds_angstrom": {"As6–Al118": 2.38, "Al118–O227": 2.01, "Al152–O167": 1.97}, "broken_bonds_angstrom": {"Al111–O227": 2.89, "Al118–O231": 3.78, "Al184–O214": 2.56}, "largest_move_of_a_host_atom_angstrom": {"within 5 Å": 1.59, "beyond": 1.14}, "localised_orbitals": [{"eV": -0.05, "spin": "both", "filling": 1.0, "share_on_the_near_atoms": 0.44, "largest_shares": {"As22": 0.15, "As23": 0.05, "As17": 0.04, "As5": 0.03}}, {"eV": 0.3, "spin": "both", "filling": 1.0, "share_on_the_near_atoms": 0.53, "largest_shares": {"As4": 0.17, "As17": 0.11, "As1": 0.11, "As6": 0.07}}, {"eV": 0.47, "spin": "both", "filling": 1.0, "share_on_the_near_atoms": 0.55, "largest_shares": {"As6": 0.13, "As1": 0.11, "As4": 0.09, "As17": 0.06}}, {"eV": 1.01, "spin": "both", "filling": 1.0, "share_on_the_near_atoms": 0.74, "largest_shares": {"As1": 0.58}}], "included_correction_for_periodic_images_eV": 0.34, "near_atoms_angstrom": {"As1": [1.16, -1.36, -1.29], "As17": [1.2, 1.22, 1.48], "As22": [-1.53, -1.09, 1.37], "As6": [-0.96, 2.16, -0.84], "Ga10": [2.58, -2.87, -0.17], "Ga12": [2.54, 2.95, 0.33], "In25": [-0.26, -2.71, 2.99], "Ga26": [2.79, 0.15, 2.97], "As5": [-3.83, -0.66, -1.31], "Ga14": [-3.2, -2.61, 0.34], "As3": [0.79, 3.95, -1.2], "In27": [-0.01, 2.88, 3.09], "Ga30": [-3.03, 0.08, 2.94], "Ga16": [-2.78, 3.29, 0.33], "Al130": [2.07, -1.81, -3.44], "Al118": [-0.98, 3.05, -3.05], "O121": [0.0, 1.87, -4.11], "As18": [4.11, -1.38, 1.45], "Al169": [-1.44, 1.06, -4.67], "O227": [-2.56, 2.14, -3.9], "Al245": [1.68, 1.57, -4.7], "O231": [2.62, 2.98, -4.21], "O156": [-1.5, 4.58, -3.98], "Al188": [4.4, 2.63, -3.87], "As7": [-3.78, 5.14, -1.12], "Al142": [-4.27, 2.28, -4.35], "Al111": [-3.23, 4.93, -3.52], "O176": [-4.52, 4.0, -4.33], "Al240": [2.82, 4.61, -5.19], "O167": [-4.01, -5.48, -4.3]}}, "change of HSE06's formation energy in a cell of twice the area, eV": 0.08}], "charges_tried_and_not_held": {"r²SCAN": {"+3": "a hole lay in the stack's own filled states, wholly or in part", "+2": "the charge or a change of bonds went elsewhere in the stack"}}, "agreement_of_the_functionals": {"formation_energies_of_one_sign": "5 of 5"}, "run_times": ["r²SCAN relaxation in our DFT code, 55 runs (246 to 247 atoms): 162 to 4,005 s each on 16 vCPUs (AMD EPYC, AMD EPYC 9755, Intel Xeon).", "search of the defect's forms with the learned potential PET-MAD, 2 runs (246 atoms): 278 to 344 s each on 16 vCPUs (AMD EPYC, Intel Xeon).", "r²SCAN single point with a search for lower states in our DFT code, 6 runs (246 to 247 atoms): 108 to 349 s each on 32 vCPUs (AMD EPYC, AMD EPYC 9755, Intel Xeon).", "r²SCAN rough single points on the proposed forms in our DFT code, 7 runs (246 atoms): 51 to 422 s each on 16 vCPUs (AMD EPYC, Intel Xeon).", "relaxations with a learned potential, and not DFT, 10 runs (246 atoms): 6 to 15 s each on one shared H100.", "HSE06 relaxation in our DFT code, 11 runs (246 to 247 atoms): 280 to 3,046 s each on 32 vCPUs (AMD EPYC, Intel Xeon).", "HSE06 single point with a search for lower states in our DFT code (247 atoms): 54 s on one H200.", "HSE06 single point with a search for lower states in our DFT code, 10 runs (246 atoms): 53 to 122 s each on one H100.", "HISS single point with a search for lower states in our DFT code, 5 runs (246 atoms): 67 to 103 s each on one H100.", "HISS single point with a search for lower states in our DFT code (247 atoms): 81 s on one H200.", "TASK single point with a search for lower states in our DFT code, 5 runs (246 atoms): 17 to 23 s each on one H100.", "TASK single point with a search for lower states in our DFT code (247 atoms): 102 s on 32 vCPUs (AMD EPYC).", "r²SCAN relaxation in our DFT code (247 atoms): 17 s on one H100.", "HSE06 relaxation in our DFT code (494 atoms): 60 s on one H200.", "HSE06 relaxation in our DFT code, 5 runs (493 atoms): 77 to 178 s each on one H100."]}